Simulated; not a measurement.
{"material": "amorphous Ta₈₂Al₁₈ oxide", "family": "amorphous high-κ oxides", "design": {"base": "Ta", "second": "Al", "second_percent": 18, "third": null, "third_percent": 0, "fourth": null, "fourth_percent": 0, "nitrogen": 0}, "nominal_atomic_percent": {"Al": 5.42, "O": 69.88, "Ta": 24.7}, "method": "One cell of this glass, which learned potentials quenched from the melt and DFT then relaxed. One cell's values scatter about the glass's. Springs kept the hot anions from pairing. So fast a quench leaves more disorder than a real glass has, and the composition may really crystallise or unmix. VASP then calculated the cells in r²SCAN+rVV10 at one k-point, without spin. A cell counts as relaxed if no force is over 0.15 eV/Å. A learned potential proposes how the ions follow a strain or a field, and directions in which it slides are pinned. That can leave one cell's modulus a fifth too high. The moduli are Voigt's averages, an upper bound. Neighbours are counted within 1.32 times the cation's usual distance to its three nearest anions, and their means are over the cations. The mean bond length averages each kind of bond's median. The formation energy is from the elements' crystals and molecules, whose runs had their own cutoff and k-meshes, with no correction. The electrons' responses are plain r²SCAN's. The spectrum is of independent electrons on a finer mesh, with the empty bands raised by HSE06's shift. Tauc's line is fitted where α is 30,000 to 200,000 per cm, and no gap is given where it ends well below the cells' lowest transitions. The index is at 633 nm, from ε∞ in a finite field, with that spectrum's dispersion.", "check_against_measurements": {"summary": "Against measurements on dense films and bulk glasses of oxides and oxynitrides, this method's mean error, and its root-mean-square error in a change, were: density 1% low and 5% (45 cases); Young's modulus 18% low and 21% (29 cases); index 1% high and 3% (34 cases); dielectric constant κ 3% low and 37% (76 cases); Tauc gap 13% low and 23% (31 cases, and 1 with no value). Over amorphous materials of all sorts, they were 1% high and 2% for 50 bond lengths, and 1% high and 13% for 53 coordination numbers. No formation energy or thermal conductivity was compared.", "properties": {"density": {"bar": "met", "least_change_taken_as_resolved": "12%"}, "Young's modulus": {"bar": "missed, with an error in a change of 21% (23% among films), against a bar of 11% and 64% for predicting no change", "least_change_taken_as_resolved": "26%"}, "refractive index": {"bar": "missed, with an error in a change of 4.1% among films, against a bar of 3.5% and 19% for predicting no change", "least_change_taken_as_resolved": "7%"}, "dielectric constant κ": {"bar": "missed, with an error in a change of 37% (45% among films), against a bar of 15% and 90% for predicting no change", "least_change_taken_as_resolved": "57%"}, "Tauc gap": {"bar": "missed, with an error in a change of 23%, against a bar of 9% and 39% for predicting no change", "least_change_taken_as_resolved": "26%"}, "mean bond length": {"bar": "missed, with an error in a change of 2.7% among films, against a bar of 2% and 22% for predicting no change", "least_change_taken_as_resolved": "4%"}, "mean coordination number": {"bar": "missed, with an error in a change of 13% (15% among films), against a bar of 10% and 69% for predicting no change", "least_change_taken_as_resolved": "17%"}}}, "atoms_in_the_cell": {"Al": 5, "O": 70, "Ta": 25}, "density_g_per_cm3": 7.233, "youngs_modulus_gpa": 90.348, "mean_coordination": 5.333, "mean_bond_length_angstrom": 1.931, "formation_energy_ev_per_atom": -3.051, "static_dielectric_constant": 18.406, "refractive_index": 2.075, "tauc_gap_ev": 4.636, "bulk_modulus_gpa": 76.766, "shear_modulus_gpa": 34.647, "electronic_dielectric_constant": 4.133, "hse06_gap_between_levels_at_gamma_ev": 4.605, "failures": [], "structure_from_the_learned_potential": {"cubic_cell_side_angstrom": 11.105, "positions_angstrom": {"Al": [[3.103, 9.718, 4.436], [0.578, 0.852, 3.052], [4.811, 0.336, 0.018], [5.276, 10.892, 2.781], [9.477, 6.35, 3.21]], "O": [[2.542, 7.231, 6.111], [2.012, 1.87, 6.69], [7.334, 2.792, 2.383], [6.965, 4.751, 9.764], [4.994, 9.977, 10.154], [3.8, 3.247, 0.94], [10.638, 3.17, 6.296], [5.768, 4.851, 1.507], [7.714, 2.922, 5.242], [1.323, 11.081, 1.638], [10.696, 5.938, 1.835], [1.774, 1.863, 3.825], [9.049, 5.975, 5.84], [2.523, 10.805, 5.724], [3.851, 0.129, 3.816], [7.001, 8.237, 5.51], [8.864, 9.604, 3.097], [0.024, 7.286, 7.567], [2.268, 5.486, 1.562], [4.763, 7.022, 2.534], [5.53, 1.077, 1.505], [9.314, 4.581, 3.689], [8.359, 2.096, 9.927], [7.853, 7.142, 3.094], [1.066, 7.898, 1.128], [5.797, 1.364, 10.02], [2.224, 8.693, 3.197], [8.668, 0.301, 5.451], [3.645, 7.899, 0.383], [10.798, 8.338, 9.921], [7.881, 10.321, 0.473], [9.471, 5.787, 10.084], [4.557, 2.704, 3.584], [0.503, 10.077, 7.6], [6.229, 9.272, 2.742], [3.77, 0.822, 8.28], [2.423, 7.291, 9.2], [9.345, 7.894, 0.933], [8.486, 7.975, 8.342], [3.359, 3.716, 5.458], [6.63, 7.546, 0.616], [5.199, 7.28, 9.38], [5.033, 1.576, 6.014], [3.906, 5.643, 7.46], [1.231, 2.779, 0.436], [3.208, 1.05, 10.921], [5.266, 3.519, 8.156], [6.941, 0.848, 7.44], [4.082, 10.216, 1.503], [2.145, 9.86, 10.518], [4.164, 5.272, 10.456], [9.537, 8.778, 6.178], [6.453, 0.407, 3.988], [0.124, 10.715, 4.231], [8.49, 4.048, 7.718], [10.888, 7.204, 3.896], [10.485, 0.51, 11.027], [5.269, 6.033, 4.864], [9.251, 3.768, 0.583], [1.345, 4.819, 7.177], [3.204, 9.479, 7.985], [6.614, 6.112, 7.414], [1.168, 1.148, 8.969], [10.216, 1.794, 2.684], [4.509, 8.733, 4.735], [2.31, 3.6, 9.271], [9.171, 10.495, 8.801], [0.968, 5.559, 10.503], [10.605, 3.418, 9.031], [2.373, 5.896, 4.051]], "Ta": [[9.096, 3.232, 2.318], [1.741, 6.61, 7.644], [5.852, 7.754, 3.972], [1.037, 3.107, 7.988], [1.404, 1.032, 10.923], [1.291, 6.821, 2.807], [5.326, 2.988, 1.979], [8.793, 4.023, 9.696], [10.754, 6.767, 11.078], [9.093, 4.035, 5.976], [3.867, 8.624, 9.593], [5.391, 5.36, 8.751], [2.433, 4.352, 0.054], [3.229, 1.799, 4.962], [6.911, 1.238, 5.53], [2.179, 11.033, 7.584], [2.422, 9.38, 1.195], [9.606, 10.002, 4.734], [10.243, 8.898, 8.225], [8.828, 0.335, 10.329], [5.402, 1.657, 8.256], [3.595, 5.549, 5.498], [7.873, 8.72, 1.604], [5.101, 6.504, 0.785], [7.947, 7.226, 6.743]]}}, "structure_relaxed_by_dft": {"cubic_cell_side_angstrom": 10.988, "positions_angstrom": {"Al": [[3.089, 9.592, 4.481], [0.566, 0.856, 3.054], [4.764, 0.361, 10.926], [5.217, 10.768, 2.689], [9.239, 6.43, 3.003]], "O": [[2.337, 7.27, 5.95], [2.017, 1.859, 6.612], [7.313, 2.759, 2.198], [6.93, 4.713, 9.649], [4.984, 9.891, 9.981], [3.911, 3.177, 0.744], [10.588, 3.14, 6.207], [5.648, 4.846, 1.745], [7.774, 2.782, 5.057], [1.32, 0.044, 1.647], [10.872, 5.809, 2.046], [1.757, 1.863, 3.815], [9.085, 5.907, 5.889], [2.467, 10.734, 5.672], [3.823, 0.073, 3.763], [6.963, 8.222, 5.546], [8.742, 9.388, 2.947], [10.945, 7.107, 7.754], [2.831, 5.557, 1.369], [4.456, 7.165, 2.691], [5.545, 1.028, 1.409], [9.118, 4.685, 3.604], [8.306, 2.154, 9.981], [7.52, 7.031, 3.23], [1.036, 7.814, 1.2], [5.845, 1.328, 9.848], [2.16, 8.698, 3.218], [8.592, 10.974, 5.305], [3.569, 7.93, 0.254], [10.511, 8.283, 10.063], [7.78, 10.004, 0.398], [9.401, 5.806, 9.868], [4.486, 2.583, 3.495], [0.534, 9.89, 7.64], [6.112, 9.147, 2.725], [3.75, 0.833, 8.207], [2.411, 7.256, 9.116], [9.054, 7.23, 1.311], [8.301, 7.926, 8.386], [3.423, 3.612, 5.401], [6.284, 7.401, 0.653], [5.295, 7.304, 8.867], [5.06, 1.419, 5.926], [3.806, 5.663, 7.333], [1.26, 2.806, 0.444], [3.166, 1.073, 10.736], [5.218, 3.502, 7.96], [7.011, 0.876, 7.358], [4.022, 10.155, 1.416], [1.896, 9.909, 10.402], [4.242, 5.302, 10.233], [9.504, 8.602, 6.258], [6.426, 0.445, 3.812], [0.123, 10.527, 4.146], [8.386, 3.865, 7.614], [10.498, 7.518, 3.872], [10.319, 0.501, 10.952], [5.126, 5.927, 4.83], [9.292, 3.937, 0.594], [1.41, 4.805, 6.908], [3.21, 9.387, 7.841], [6.635, 5.901, 7.192], [1.123, 1.224, 8.845], [10.15, 1.847, 2.682], [4.498, 8.709, 4.924], [2.361, 3.686, 9.06], [9.079, 10.461, 8.705], [0.967, 5.476, 10.564], [10.542, 3.471, 8.899], [2.138, 5.713, 3.986]], "Ta": [[9.053, 3.285, 2.284], [1.723, 6.588, 7.55], [5.747, 7.635, 4.079], [1.039, 3.117, 7.792], [1.357, 1.015, 10.809], [1.142, 6.947, 3.0], [5.326, 2.919, 1.937], [8.753, 4.016, 9.58], [10.592, 6.652, 0.089], [9.017, 3.993, 5.89], [3.974, 8.482, 9.355], [5.416, 5.31, 8.604], [2.488, 4.265, 10.922], [3.246, 1.691, 4.894], [7.002, 1.086, 5.407], [2.15, 10.942, 7.553], [2.368, 9.306, 1.106], [9.6, 9.576, 4.566], [10.085, 8.797, 8.259], [8.656, 0.337, 10.257], [5.409, 1.641, 8.074], [3.436, 5.433, 5.448], [7.542, 8.492, 1.552], [4.663, 6.309, 1.051], [7.927, 7.175, 6.733]]}}, "run_times": ["melt and quench on the learned potential PET-MAD-S 1.6 (with VASP's single points, to correct its pressure), 5 runs (99 to 100 atoms): 6,946 to 9,806 s each on 4 vCPUs (AMD EPYC).", "r²SCAN+rVV10 relaxation in VASP, 6 runs (99 to 100 atoms): 428 to 1,641 s each on 16 vCPUs (AMD EPYC, Intel Xeon).", "r²SCAN response to a field in VASP, 4 runs (99 to 100 atoms): 1,171 to 2,159 s each on 16 vCPUs (AMD EPYC, Intel Xeon).", "r²SCAN+rVV10 force constants in VASP, 4 runs (99 to 100 atoms): 468 to 894 s each on 16 vCPUs (AMD EPYC, Intel Xeon).", "r²SCAN+rVV10 elastic constants in VASP, 6 runs (99 to 100 atoms): 626 to 1,293 s each on 16 vCPUs (AMD EPYC, Intel Xeon).", "HSE06 levels in VASP, 4 runs (99 to 100 atoms): 209 to 467 s each on 16 vCPUs (AMD EPYC).", "r²SCAN optical spectrum in VASP, 4 runs (99 to 100 atoms): 417 to 936 s each on 16 vCPUs (AMD EPYC, Intel Xeon).", "melt and quench on the learned potential PET-MAD-S 1.6 (99 atoms): 3,576 s on 4 vCPUs (Intel Xeon)."]}